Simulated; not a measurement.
{"formula": "Ag4SCl2", "space_group": "P2_1/m", "property": "spin–orbit splittings at the band edges", "method": {"name": "r²SCAN with spin–orbit coupling", "program": "dft", "known_error": "In our tests on 11 semiconductors with no atom heavier than tellurium, r²SCAN's split-off energies were typically 5% under the measured ones (in Carrier and Wei, arXiv:cond-mat/0403409), while its gaps are usually too narrow, and its spin splittings have had only one test against measurement (Sakano et al., arXiv:1205.3005)."}, "notes": ["The bands, and so the gap, were made self-consistent with spin–orbit coupling, with no atom moved.", "The crystal has an inversion, which with time reversal keeps every level twofold, so no band's spins are split.", "Coordinates of k are in the reciprocal axes of the conventional cell.", "The remaining notes are on the crystal's structure and ground state.", "r²SCAN+rVV10 puts Cu's and Ag's filled d levels too high, so such a compound's gap is typically 0.6 to 1.1 eV too narrow, and can close."], "caution": "The crystal's structure or ground state is in some doubt; see the notes after the results.", "values": {"r²SCAN_gap_without_the_coupling_eV": 0.99, "r²SCAN_gap_with_the_coupling_eV": 0.99, "valence_top_at": "near k = (0.46, 0, −0.63)", "conduction_bottom_at": "Γ", "valence_spin_splitting_meV": 0, "valence_spin_splitting_coefficient_α_eV_Å": 0, "conduction_spin_splitting_meV": 0, "conduction_spin_splitting_coefficient_α_eV_Å": 0}, "structure": {"cell": {"a": 5.708, "b": 6.238, "c": 8.944, "beta": 106.23}, "sites": [["Ag", "2e", -0.076, 0.25, 0.1224], ["Ag", "2e", 0.4512, 0.25, 0.1763], ["Ag", "4f", 0.2014, 0.4859, 0.3921], ["S", "2e", 0.8375, 0.25, 0.3724], ["Cl", "2e", 0.1416, 0.25, 0.9234], ["Cl", "2e", 0.5173, 0.25, 0.6801]], "relaxed_in": "r²SCAN+rVV10", "starting_structure": "a calculated one from the Alexandria database"}, "ground_state": {"method": "r²SCAN+rVV10", "program": "dft", "energy_above_hull_meV_per_atom": 74, "magnetic_order": "none"}, "notes_on_the_results": {"notes": ["Without the coupling, neither edge is a threefold level that lies clear of the other bands, so no split-off energy is given.", "The remaining notes are on the crystal's structure and ground state.", "The crystal's relaxation moved far from the starting structure."]}, "run_times": {"this_property": ["r²SCAN single point (14 atoms, 30 k-points): 11 s on 4 vCPUs (Intel Xeon).", "r²SCAN single point (14 atoms, 140 k-points): 11 s on 16 vCPUs (Intel Xeon).", "r²SCAN single point with band energies (14 atoms, 30 k-points, bands at 100 k-points): 10 s on 16 vCPUs (Intel Xeon).", "r²SCAN single point with band energies (14 atoms, 30 k-points, bands at 21 k-points): 19 s on 4 vCPUs (Intel Xeon).", "r²SCAN+SOC single point with band energies (14 atoms, 30 k-points, with a search for the band edges over many further k-points): 22 s on 16 vCPUs (Intel Xeon).", "Together these used 13 vCPU-minutes."]}}